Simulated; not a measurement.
{"subject": "Diffusion of one Cu adatom on Ta(110) with Si in a quarter of its top layer", "series": ["Adatoms on Ta(110) with Si in a quarter of its top layer, in which the adatom changes", "Cu adatoms on Ta(110), with a solute in a quarter of its top layer, in which the solute changes"], "method": {"r²SCAN+rVV10": "Plane-wave PAW in the DFT code, with a cutoff of 450 eV (the middle of a smooth one), 3 × 3 k-points centred on Γ, Gaussian smearing of 0.15 eV extrapolated to zero, and a dipole correction. Sites and saddles were run without spin, unless a test of each found a lower magnetic state. Each site and saddle is converged to 0.03 eV/Å on DFT's own forces, and each saddle's DFT curvature along its path is negative or nearly zero, unless a doubt says otherwise. Forces had an SCF tolerance of 1e-6 eV an atom, which is looser than the default. Each energy had the default, and the program's search for lower electronic states.", "PBEsol": "Converged in the same way at its own lattice constant (-0.4%), with a cutoff of 420 eV. Its points began at r²SCAN+rVV10's, and it had no search of its own for other sites or paths.", "RPBE": "Converged in the same way at its own lattice constant (+1.4%), with a cutoff of 420 eV. Its points began at r²SCAN+rVV10's, and it had no search of its own for other sites or paths.", "search": "The learned potential PET-MAD-S v1.6.0, corrected to this case's 66 r²SCAN+rVV10 points, proposed the structures. From 13 unlike places it found 4 sites and traced 8 paths between sites, and 10 exchanges with one surface atom, of which DFT followed the lowest if it came within about 0.6 eV of the hops. Every energy here is DFT's, but which sites a saddle joins, and the stability of each point in other directions, rest on that corrected potential.", "left_out": "The energies have no zero-point or thermal part, and no spin–orbit coupling. The cell is neutral, and the surface has no defects but those named."}, "known_errors": ["No measurement on a strained, capped, alloyed or partly covered metal was compared. Against 87 measured barriers on flat faces, mostly of metals, r²SCAN+rVV10's median error is 26% (0.08 eV), more often too high than too low, which misses our mark of 20%. Between cases that share an adatom or a substrate and differ by over 0.1 eV, it has the right order in 169 of 186 pairs, with a mean error of 47% of the mean difference. The measurements have errors too, and those of different laboratories sometimes differ severalfold. On the 67 that all three have, the median errors are 25% in r²SCAN+rVV10, 26% in PBEsol and 19% in RPBE.", "Against 26 measured adsorption energies of metal atoms, nearly all on metals, r²SCAN+rVV10's median error is 26% (0.53 eV; always guessing the measured median gives 15%), and it binds too strongly in 21. That misses our mark of 10%.", "A harder search from other starts, begun on another potential, was made for 24 random cases of this sort. It changed none of 31 barriers by over 0.03 eV, and 2 more had a value in only one of the searches. Rearranged structures are only met by chance, and it met one over 0.1 eV below the usual search's lowest in 1 of those cases. In one its lowest site was 1.6 eV (20%) higher.", "In 15 random cases on flat metals, two more layers with a finer k-mesh and more vacuum changed barriers by a mean of 0.01 eV (2% of their mean size) and at most 0.03 eV, and adsorption energies by a mean of 0.04 eV (1% or less of their mean size) and at most 0.14 eV. In 1 case the larger cell gave no barrier. In one more the two cells' lowest sites were unlike structures, 2.8 eV apart.", "In 11 random cases on flat metals, a wider cell changed barriers by a mean of 0.01 eV (3% of their mean size) and at most 0.07 eV, and adsorption energies by a mean of 0.04 eV (1% of their mean size) and at most 0.11 eV. In one more the two cells' lowest sites were unlike structures, 1.1 eV apart."], "meanings": "An adsorption energy is from the clean slab and the free atom, and is negative where the atom binds. A barrier for hopping is the highest saddle on the lowest route that was found from the adatom's lowest site to a copy of it, less that site's energy. A structure counts as rearranged, and not as a site, if an atom of the slab has left its place, or if the adatom lies over 2 Å below where it would touch the slab from above (by covalent radii). In an exchange the adatom takes a surface atom's place, and that atom becomes the adatom. Its barrier also counts from the lowest site.", "doubts": ["Some of these results are doubtful; see the notes after them."], "energies_eV": {"barrier for hopping, in the easiest direction": {"r²SCAN+rVV10": 0.693, "PBEsol": 0.689, "RPBE": 0.497}, "barrier for exchange with a surface atom": {"r²SCAN+rVV10": 0.614, "PBEsol": 0.639, "RPBE": 0.518}, "adsorption energy": {"r²SCAN+rVV10": -4.132, "PBEsol": -4.07, "RPBE": -3.236}}, "agreement_between_methods": ["The barrier for hopping spans 0.196 eV among these 3 methods, or 31% of their mean size.", "The adsorption energy spans 0.896 eV among these 3 methods, or 24% of their mean size.", "Of the easiest hop and exchange, the easiest hop is lower in RPBE, while exchange is lower in r²SCAN+rVV10 and PBEsol.", "They agree on the sign of each energy that more than one of them gives."], "rates_per_second": {"about": "At 25, 100, 250 and 400 °C, for crossing one copy of that saddle from the site that its barrier counts from, by transition-state theory with no tunnelling or recrossing. Every method takes r²SCAN+rVV10's prefactors, which treat the adatom alone, on a held slab, as a quantum harmonic oscillator. The prefactors haven't been checked against measurements, and an error of 0.1 eV in a barrier changes a rate 49-fold at 25 °C and 5.6-fold at 400 °C.", "hopping, in the easiest direction": {"prefactor": "4.1e12, 4.1e12, 4.0e12, 4.0e12 (from vibrations of 3.5, 4.1 and 4.9 THz at the site, and 3.2 and 5.4 THz across the saddle)", "r²SCAN+rVV10": "7.9e0, 1.8e3, 8.5e5, 2.6e7", "PBEsol": "9.2e0, 2.0e3, 9.3e5, 2.8e7", "RPBE": "1.6e4, 7.9e5, 6.6e7, 7.7e8", "fastest_over_slowest": "2.1e3, 4.4e2, 77, 29"}, "exchange with a surface atom": {"prefactor": "4.1e12, 4.1e12, 4.0e12, 4.0e12 (assumed to be that for hopping in the easiest direction, so these rates may be tenfold off or more)", "r²SCAN+rVV10": "1.7e2, 2.1e4, 4.9e6, 1.0e8", "PBEsol": "6.4e1, 9.5e3, 2.8e6, 6.6e7", "RPBE": "7.2e3, 4.1e5, 4.1e7, 5.3e8", "fastest_over_slowest": "1.1e2, 43, 15, 8.1"}}, "routes_in_r²SCAN+rVV10": {"barrier for hopping, in the easiest direction": "Routes of this height span the whole plane. On the corrected potential one of them has 3 moves, of 2.0, 3.3 and 2.6 Å, and advances by (-1.9, 5.4) Å.", "barrier for exchange with a surface atom": "On the corrected potential the Si atom that is pushed out ends 2.6 Å from where the adatom was."}, "sites_and_saddles_in_r²SCAN+rVV10": {"lowest site": {"place": "0.3 Å from a short bridge", "nearest_neighbours_A": "1 Si at 2.30, 3 Ta at 2.65", "height_over_the_clean_slab's_outermost_atom_A": 1.42, "most_displaced_atom_of_the_slab": "Si, by 0.52 Å", "adatom's_Bader_charge_e": -0.53, "adatom's_Hirshfeld_moment_muB": 0.0, "change_in_the_work_function_eV": 0.04, "atoms_around_the_adatom_A": "Cu 0.00 0.00 0.00; Si -0.93 -1.32 -1.64; Ta 1.31 1.85 -1.36; Ta -1.55 1.57 -1.48; Ta 1.99 -0.94 -1.48; Ta 0.23 0.33 -3.64; Ta 0.30 -3.85 -1.53; Ta -3.73 -1.00 -1.53"}, "saddle of the hop": {"energy_over_the_lowest_site_eV": 0.693, "place": "0.3 Å from a short bridge", "nearest_neighbours_A": "1 Ta at 2.50, 1 Ta at 2.56", "height_over_the_clean_slab's_outermost_atom_A": 1.99, "most_displaced_atom_of_the_slab": "Ta, by 0.16 Å", "adatom's_Bader_charge_e": -0.39, "adatom's_Hirshfeld_moment_muB": 0.0, "change_in_the_work_function_eV": -0.12, "adatom's_rough_share_of_the_motion_along_the_path": 0.97, "atoms_around_the_adatom_A": "Cu 0.00 0.00 0.00; Ta -1.41 -0.45 -2.01; Ta 1.53 0.00 -2.06; Si 0.88 2.76 -2.12; Ta -0.14 -3.00 -2.03; Ta -1.90 2.37 -2.05"}, "saddle of the exchange": {"energy_over_the_lowest_site_eV": 0.614, "nearest_neighbours_A": "1 Si at 2.17, 1 Ta at 2.47, 1 Ta at 2.56, 1 Ta at 2.72, 1 Ta at 2.96", "height_over_the_clean_slab's_outermost_atom_A": 0.21, "most_displaced_atom_of_the_slab": "Si, by 1.17 Å, with its neighbours 1 Ta at 2.52, 1 Ta at 2.53, 1 Ta at 2.60, 1 Ta at 2.63, 1 Ta at 2.74, 1 Ta at 2.88 Å", "adatom's_Bader_charge_e": -0.83, "adatom's_Hirshfeld_moment_muB": 0.0, "change_in_the_work_function_eV": 0.13, "adatom's_rough_share_of_the_motion_along_the_path": 0.24, "atoms_around_the_adatom_A": "Cu 0.00 0.00 0.00; Si -0.08 -2.16 -0.17; Ta -1.24 2.12 -0.27; Ta 2.21 1.28 -0.22; Ta 1.14 -0.31 -2.45; Ta -1.77 -0.27 -2.36; Ta 2.71 -1.50 -0.31; Ta -2.77 -1.76 -0.25; Ta 0.24 2.36 -2.51; Ta -3.77 0.91 -0.23; Ta -0.87 -2.96 -2.57; Ta 1.17 3.90 -0.21"}, "end of the exchange": {"nearest_neighbours_A": "1 Si at 2.21, 1 Ta at 2.52, 2 Ta at 2.67, 1 Ta at 2.85, 1 Ta at 3.00", "height_over_the_clean_slab's_outermost_atom_A": -0.2, "most_displaced_atom_of_the_slab": "Si, by 2.00 Å, with its neighbours 1 Cu at 2.21, 1 Ta at 2.50, 2 Ta at 2.58 Å", "place": "in the place of the atom that it pushed out", "adatom's_Bader_charge_e": -0.84, "adatom's_Hirshfeld_moment_muB": 0.0, "change_in_the_work_function_eV": 0.08, "atoms_around_the_adatom_A": "Cu 0.00 0.00 0.00; Si -1.08 -1.53 1.18; Ta 0.77 1.10 -2.13; Ta 2.65 -0.30 0.10; Ta -1.16 2.40 0.10; Ta -1.23 -1.73 -1.90; Ta 1.73 2.44 0.17; Ta 1.66 -1.68 -2.07; Ta -2.14 1.00 -2.07; Ta -3.16 -0.39 0.14; Ta 0.68 -3.11 0.14; Ta -2.41 -3.41 0.21"}, "other site 1": {"energy_over_the_lowest_site_eV": 0.0, "place": "1.2 Å from a short bridge", "nearest_neighbours_A": "1 Si at 2.30, 1 Ta at 2.64, 2 Ta at 2.65", "height_over_the_clean_slab's_outermost_atom_A": 1.42, "most_displaced_atom_of_the_slab": "Si, by 0.13 Å", "adatom's_Bader_charge_e": -0.53, "adatom's_Hirshfeld_moment_muB": 0.0, "change_in_the_work_function_eV": 0.04, "atoms_around_the_adatom_A": "Cu 0.00 0.00 0.00; Si 0.93 1.32 -1.64; Ta -1.31 -1.85 -1.36; Ta 1.55 -1.56 -1.48; Ta -1.99 0.94 -1.48; Ta -0.23 -0.32 -3.64; Ta 3.72 1.00 -1.53; Ta -0.30 3.85 -1.53"}, "other site 2": {"energy_over_the_lowest_site_eV": 0.202, "nearest_neighbours_A": "1 Si at 2.33, 1 Ta at 2.50, 1 Ta at 2.60", "height_over_the_clean_slab's_outermost_atom_A": 1.09, "most_displaced_atom_of_the_slab": "Si, by 0.97 Å, with its neighbours 2 Ta at 2.60, 1 Ta at 2.63, 1 Ta at 2.66, 1 Ta at 2.70, 1 Ta at 2.82 Å", "adatom's_Bader_charge_e": -0.56, "adatom's_Hirshfeld_moment_muB": 0.0, "change_in_the_work_function_eV": 0.13, "atoms_around_the_adatom_A": "Cu 0.00 0.00 0.00; Si -1.75 0.77 -1.34; Ta 2.12 0.62 -1.18; Ta -0.91 -2.16 -1.12; Ta 1.93 -2.22 -1.10; Ta 0.18 3.08 -1.13; Ta 0.25 -0.68 -3.25; Ta -0.72 2.02 -3.45"}}, "clean_surface": {"work_function_eV": {"r²SCAN+rVV10": 4.42, "PBEsol": 4.38, "RPBE": 4.15}, "top_layer's_d_band_centre_from_the_Fermi_level_eV": {"r²SCAN+rVV10": {"Ta": 1.08}}}, "free_atom": {"moment_muB": {"r²SCAN+rVV10": 1.0, "PBEsol": 1.0, "RPBE": 1.0}}, "notes_on_the_results": {"doubts": ["At the lowest site an atom far from the adatom has moved by 0.4 Å, so its energy probably depends on the cell's size."]}, "run_times": ["r²SCAN+rVV10 relaxation of a bulk metal in the DFT code (1 atoms): 12 s on 8 vCPUs (AMD EPYC).", "r²SCAN+rVV10 relaxation of a clean slab (64 atoms): 1,054 s on 16 vCPUs (AMD EPYC).", "search for sites and paths on the learned potential PET-MAD-S v1.6.0 (65 atoms): 370 s on 8 vCPUs (Intel Xeon).", "r²SCAN+rVV10 single points that steer the search in the DFT code, 6 runs (65 atoms): 278 to 1,316 s each on 16 vCPUs (AMD EPYC, Intel Xeon).", "search for sites and paths on the learned potential PET-MAD-S v1.6.0, corrected to the DFT points so far, 22 runs (65 atoms): 183 to 836 s each on 8 vCPUs (AMD EPYC, Intel Xeon).", "r²SCAN+rVV10 points that settle a minimum, and its search for lower states, in the DFT code, 4 runs (65 atoms): 2,181 to 4,082 s each on 16 vCPUs (Intel Xeon, Intel Xeon 6975P-C).", "r²SCAN+rVV10 points that settle a saddle, and its search for lower states, in the DFT code, 4 runs (65 atoms): 2,035 to 5,226 s each on 16 vCPUs (AMD EPYC, AMD EPYC 9755, Intel Xeon, Intel Xeon 6975P-C).", "r²SCAN+rVV10 single point of a clean slab, with the search for lower states, in the DFT code (64 atoms): 864 s on 16 vCPUs (AMD EPYC).", "r²SCAN+rVV10 states of a free atom in the DFT code (1 atoms): 31 s on 8 vCPUs (AMD EPYC).", "r²SCAN+rVV10 single points for the adatom's vibrations in the DFT code, 2 runs (65 atoms): 401 to 714 s each on 16 vCPUs (AMD EPYC, Intel Xeon).", "PBEsol relaxation of a bulk metal in the DFT code (1 atoms): 8 s on 8 vCPUs (AMD EPYC).", "PBEsol relaxation of a clean slab, 2 runs (64 atoms): 118 to 597 s each on 16 vCPUs (AMD EPYC).", "PBEsol single point of a clean slab, with the search for lower states, in the DFT code (64 atoms): 485 s on 16 vCPUs (AMD EPYC).", "PBEsol states of a free atom in the DFT code (1 atoms): 11 s on 8 vCPUs (AMD EPYC).", "PBEsol points that settle a saddle, and its search for lower states, in the DFT code, 2 runs (65 atoms): 708 to 1,772 s each on 16 vCPUs (Intel Xeon).", "PBEsol points that settle a minimum, and its search for lower states, in the DFT code, 3 runs (65 atoms): 656 to 1,606 s each on 16 vCPUs (AMD EPYC, Intel Xeon).", "RPBE relaxation of a bulk metal in the DFT code (1 atoms): 9 s on 8 vCPUs (AMD EPYC).", "RPBE relaxation of a clean slab, 2 runs (64 atoms): 122 to 729 s each on 16 vCPUs (AMD EPYC).", "RPBE single point of a clean slab, with the search for lower states, in the DFT code (64 atoms): 604 s on 16 vCPUs (AMD EPYC).", "RPBE states of a free atom in the DFT code (1 atoms): 11 s on 8 vCPUs (AMD EPYC).", "RPBE points that settle a saddle, and its search for lower states, in the DFT code, 9 runs (65 atoms): 581 to 2,394 s each on 16 vCPUs (AMD EPYC, AMD EPYC 9755, Intel Xeon, Intel Xeon 6975P-C, Intel Xeon Platinum 8488C).", "RPBE points that settle a minimum, and its search for lower states, in the DFT code, 8 runs (65 atoms): 578 to 1,909 s each on 16 vCPUs (AMD EPYC, AMD EPYC 9755, Intel Xeon, Intel Xeon 6975P-C, Intel Xeon Platinum 8488C).", "RPBE single points that steer the search in the DFT code, 9 runs (65 atoms): 87 to 1,020 s each on 16 vCPUs (AMD EPYC, Intel Xeon, Intel Xeon 6975P-C).", "search for sites and paths on the learned potential PET-MAD-S v1.6.0, corrected to the DFT points so far, 3 runs (65 atoms): 353 to 689 s each on 16 vCPUs (AMD EPYC, Intel Xeon).", "RPBE single points that steer the search in the DFT code, 3 runs (65 atoms): 10 to 20 s each on one H100.", "RPBE points that settle a saddle, and its search for lower states, in the DFT code, 4 runs (65 atoms): 52 to 68 s each on one H100.", "r²SCAN+rVV10 points that settle a minimum, and its search for lower states, in the DFT code (65 atoms): 76 s on one H100.", "r²SCAN+rVV10 single points that steer the search in the DFT code, 2 runs (65 atoms): 11 to 22 s each on one H100.", "r²SCAN+rVV10 points that settle a saddle, and its search for lower states, in the DFT code (65 atoms): 92 s on one H100.", "r²SCAN+rVV10 single points for the adatom's vibrations in the DFT code (65 atoms): 28 s on one H100.", "PBEsol points that settle a saddle, and its search for lower states, in the DFT code (65 atoms): 48 s on one H100."]}